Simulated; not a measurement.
{"formula": "Mg3Te4O11", "space_group": "P-1", "property": "relaxed structure and formation energy", "method": {"name": "r²SCAN", "program": "our DFT code", "known_error": "On oxides and halides in our tests, it missed measured formation enthalpies by 0.07 eV per atom and volumes by 1% on average. Its competing phases and elements may have used any of our builds. Put on one zero, their energies agreed within 0.13 meV per atom in nine of ten, but about one magnetic run in fifty ended in another state."}, "notes": ["A learned potential took the relaxation's first steps, and DFT finished it. No distortion of lower symmetry was looked for, except any that an order of spins or orbitals brings, so the crystal may be unstable against one.", "The values with spin–orbit coupling rest on a further run, with no atom moved. All the others leave it out. In our tests on six compounds, our DFT code and VASP differed by 0.01 eV per atom on average in the coupling's effect on the formation energy.", "The hull is built from a list of measured and predicted phases of these elements, in the same method. Most of those were relaxed by a learned potential and then loosely by DFT, which in a few left the potential's cell as it was.", "A label such as Mg1 counts that element's sites, in the structure's order.", "The formation energy is relative to hcp Mg, trigonal Te and O₂ molecules.", "Our list of phases has no other structure of this formula, so none was compared.", "The relaxed crystal is itself among the listed phases, one from the Materials Project.", "The gap in r²SCAN is typically 20 to 30% too narrow, by our tests."], "values": {"formation_energy_eV_per_atom": -1.718, "energy_above_hull_meV_per_atom": 71, "cohesive_energy_eV_per_atom": 4.24, "band_gap_eV": 3.39, "gap_is_direct": false, "least_direct_gap_eV": 3.48, "density_g_per_cm3": 4.94, "volume_Å3_per_atom": 14.18, "magnetic_order": "none", "formation_energy_with_spin_orbit_eV_per_atom": -1.706, "band_gap_with_spin_orbit_eV": 3.37, "least_direct_gap_with_spin_orbit_eV": 3.47, "dimensions_of_bonding": 3, "is_polar": false, "nearest_neighbours_Å": {"Te–O": 1.87, "Mg–O": 1.97}, "neighbours": {"Mg1": "5 O at 2.03 to 2.15 Å [distorted MgO₅ square pyramid; 1 more O at 2.85 Å]", "Mg2": "5 O at 1.97 to 2.14 Å [distorted MgO₅ square pyramid]", "Mg3": "6 O at 2.02 to 2.42 Å [MgO₆ octahedron, uneven bonds, angles 65 to 121°]", "Te1, Te2 and Te3": "3 O at 1.87 to 1.99 Å [distorted TeO₃ trigonal pyramid]", "Te4": "4 O at 1.87 to 2.24 Å", "O1, O2, O4 and O10": "1 Te at 1.87 to 1.92 Å and 1 Mg at 1.97 to 2.11 Å", "O3, O5, O9 and O11": "1 Te at 1.87 to 1.90 Å and 2 Mg at 2.02 to 2.15 Å", "O6": "2 Te at 1.90 and 2.24 Å and 1 Mg at 2.09 Å", "O7": "1 Te at 1.87 Å and 2 Mg at 2.04 and 2.42 Å", "O8": "2 Te at 1.99 and 2.09 Å and 1 Mg at 2.20 Å"}, "shortest_distances_of_other_pairs_Å": {"Mg–Mg": 3.08}, "lowest_mixture_of_other_formulas": [{"formula": "Mg2Te3O8", "space_group": "C2/c", "share_of_atoms": 0.903, "formation_energy_eV_per_atom": -1.742, "structure_is_from": "the Materials Project"}, {"formula": "Mg3TeO6", "space_group": "R-3", "share_of_atoms": 0.093, "formation_energy_eV_per_atom": -2.336, "structure_is_from": "the Materials Project"}, {"formula": "Te", "share_of_atoms": 0.005}], "energy_above_that_mixture_meV_per_atom": 71}, "structure": {"cell": {"a": 8.2, "b": 8.46, "c": 8.955, "alpha": 63.66, "beta": 69.16, "gamma": 71.38}, "sites": [["Mg", "2i", 0.0365, 0.2979, 0.3393], ["Mg", "2i", 0.4205, 0.5315, 0.3548], ["Mg", "2i", 0.4589, 0.1542, 0.0904], ["Te", "2i", 0.1693, 0.8738, 0.2304], ["Te", "2i", 0.1958, 0.5853, 0.9466], ["Te", "2i", 0.2477, 0.22, 0.7577], ["Te", "2i", 0.3062, 0.9409, 0.5506], ["O", "2i", 0.0836, 0.8756, 0.6657], ["O", "2i", 0.1067, 0.4941, 0.8346], ["O", "2i", 0.1608, 0.6712, 0.4409], ["O", "2i", 0.2119, 0.1895, 0.4873], ["O", "2i", 0.2582, 0.366, 0.1208], ["O", "2i", 0.2856, 0.9906, 0.2898], ["O", "2i", 0.338, 0.1101, 0.9524], ["O", "2i", 0.3506, 0.9763, 0.7484], ["O", "2i", 0.3661, 0.7301, 0.1306], ["O", "2i", 0.4098, 0.6143, 0.7773], ["O", "2i", 0.4263, 0.3483, 0.5992]], "relaxed_in": "r²SCAN", "before_relaxation": {"source": "a calculated one from the Alexandria database", "space_group": "P-1", "cell": {"a": 8.352, "b": 8.601, "c": 9.045, "alpha": 63.54, "beta": 68.72, "gamma": 70.99}, "sites": [["Mg", "2i", 0.0383, 0.295, 0.3382], ["Mg", "2i", 0.4215, 0.5359, 0.3543], ["Mg", "2i", 0.458, 0.1522, 0.0892], ["Te", "2i", 0.1689, 0.8746, 0.2309], ["Te", "2i", 0.1937, 0.5817, 0.9457], ["Te", "2i", 0.251, 0.2173, 0.7545], ["Te", "2i", 0.304, 0.9366, 0.5526], ["O", "2i", 0.0804, 0.8743, 0.6734], ["O", "2i", 0.1036, 0.491, 0.8343], ["O", "2i", 0.1612, 0.673, 0.4423], ["O", "2i", 0.2087, 0.1855, 0.4917], ["O", "2i", 0.259, 0.3631, 0.1201], ["O", "2i", 0.2833, 0.9919, 0.2903], ["O", "2i", 0.3387, 0.1058, 0.9515], ["O", "2i", 0.3609, 0.9756, 0.7421], ["O", "2i", 0.3668, 0.7307, 0.1308], ["O", "2i", 0.4064, 0.6137, 0.7724], ["O", "2i", 0.4276, 0.3475, 0.5962]]}}, "notes_on_the_results": {"notes": ["Through its 5 O, Mg1 shares corners with 2 Mg (Mg–O–Mg 116 to 144°) and 5 Te. Through its 5 O, Mg2 shares edges with 1 Mg and 1 Te, and corners with 2 Mg (Mg–O–Mg 128 to 144°) and 3 Te. Through its 6 O, Mg3 shares edges with 1 Mg and 1 Te, and corners with 2 Mg (Mg–O–Mg 116 to 128°) and 6 Te. Through their 3 O, Te1 and Te3 each share an edge with 1 Mg, and corners with 3 Mg and 1 Te (Te–O–Te 115 to 129°). Through its 3 O, Te2 shares corners with 4 Mg. Through its 4 O, Te4 shares corners with 4 Mg and 2 Te (Te–O–Te 115 to 129°).", "No moments survive from a start with parallel spins.", "The band gap is indirect, from the zone-boundary point k = (0, 0, 0.5) to a point near k = (0.25, 0.01, 0.19). The least direct gap lies at a point near k = (0.26, 0.01, 0.23). Here k is in the reciprocal axes of the conventional cell."]}, "run_times": {"relaxation_and_ground_state": ["The learned potential PET-MAD, first guess at the structure, which DFT may not use (36 atoms): 18 s on 4 vCPUs (Intel Xeon).", "Our DFT code, r²SCAN single point, 2 runs (36 atoms): 15 s (3×3×3 k-mesh, spin-polarised) and 17 s (80 k-points) on 16 vCPUs (AMD EPYC).", "Our DFT code, r²SCAN single point (36 atoms, 12 k-points): 27 s on 4 vCPUs (Intel Xeon).", "Our DFT code, r²SCAN relaxation (36 atoms, 3×3×3 k-mesh, 10 steps): 20 s on 16 vCPUs (AMD EPYC).", "Our DFT code, r²SCAN single point with band energies, 2 runs (36 atoms, 3×3×3 k-mesh): 14 s (bands at 24 k-points) and 40 s (bands at 107 k-points) on 16 vCPUs.", "Our DFT code, r²SCAN+SOC single point with band energies (36 atoms, 12 k-points, bands at 15 k-points): 18 s on 16 vCPUs (AMD EPYC).", "Together these used 36 vCPU-minutes."]}}